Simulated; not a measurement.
{"formula": "V4Mn3Co", "space_group": "Pmmm", "property": "plasma frequency and Fermi velocity", "method": {"name": "r²SCAN", "program": "The DFT code and BoltzTraP2 26.3.1", "known_error": "In our tests on 28 metals, its plasma frequencies missed the measured ones by 13% in the median and were mostly too high, most of all in the magnets Fe and FeSn, at 1.7 and 2.6 times the measured."}, "notes": ["BoltzTraP2 interpolated the bands from 2208 irreducible k-points. The sums over the Fermi surface are at 300 K, without spin–orbit coupling. The plasma frequency is Drude's, unscreened. All electrons are taken to have one mean free path λ, which isn't calculated. Correlations that make electrons heavier are left out.", "These are the figures of the magnetic order that is given, and can change much with that order.", "The remaining notes are on the crystal's structure and ground state.", "r²SCAN puts the magnetic metals Cr, Fe and Co too low in energy beside many of their compounds, so one that has been made can seem unstable, most of all where that element is among its competing phases.", "r²SCAN can give a metal moments that are too large, or that the real one lacks, and can choose the wrong order.", "r²SCAN's large moments on V made several metals' volumes over 5% too large in our tests."], "values": {"plasma_frequency_eV": 3.53, "rms_fermi_velocity_1e5_m_per_s": 3.38, "resistivity_times_mean_free_path_1e-16_ohm_m2": 15.0, "lowest_plasma_frequency_eV": 3.19, "highest_plasma_frequency_eV": 4.01, "resistivity_times_mean_free_path_along_best_axis_1e-16_ohm_m2": 11.8, "resistivity_times_mean_free_path_along_worst_axis_1e-16_ohm_m2": 18.2, "spin_polarisation_of_current_percent": 5}, "structure": {"cell": {"a": 2.97, "b": 4.129, "c": 8.254}, "sites": [["V", "1a", 0, 0, 0], ["V", "1c", 0, 0, 0.5], ["V", "2r", 0, 0.5, 0.2546], ["Mn", "1f", 0.5, 0.5, 0], ["Mn", "2s", 0.5, 0, 0.2528], ["Co", "1h", 0.5, 0.5, 0.5]], "relaxed_in": "r²SCAN", "starting_structure": "a calculated one from the Alexandria database"}, "ground_state": {"method": "r²SCAN", "program": "dft", "energy_above_hull_meV_per_atom": 45, "magnetic_order": "ferrimagnetic"}, "notes_on_the_results": {"notes": ["The plasma frequency is 4.01 eV along a, 3.34 along c and 3.19 along b, with a root mean square of 3.53.", "The resistivity times λ is 11.8 × 10⁻¹⁶ Ω m² along a, 16.7 along c and 18.2 along b, with a harmonic mean of 15.0.", "The mean plasma frequency is 2.56 eV for the majority spin and 2.43 eV for the minority spin, which add in squares. In these sums the two spins have 0.31 and 0.21 states per eV and atom, with root-mean-square velocities of 3.19 and 3.65 × 10⁵ m/s. With one relaxation time, the current's spin polarisation is 5%, in favour of the majority spin."]}, "run_times": {"this_property": ["r²SCAN single point with band energies, 11 runs (8 atoms, 840 k-points, spin-polarised): from 20 s (bands at 138 k-points) to 38 s (bands at 320 k-points) on 16 vCPUs (AMD EPYC), summing to 4.4 min.", "BoltzTraP2, band interpolation and Boltzmann transport, 4 runs (8 atoms): from 10 s (14 bands, 138 irreducible k-points) to 43 s (15 bands, 2,208 irreducible k-points) on 4 vCPUs (AMD EPYC), summing to 79 s.", "Together these used 76 vCPU-minutes."]}}